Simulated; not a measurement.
{"formula": "LaCuOS", "space_group": "P4/nmm", "property": "each d shell's own U and V, and the gap and moments with them", "method": {"name": "linear response for U and V, starting from the crystal as relaxed in r²SCAN", "program": "dft", "settings": {"element": "Cu"}, "run_in": "PBEsol+U+V", "as_run": ["Linear response in the DFT code, in PBEsol, gives this crystal no U. Cu has a full d shell, with every orbital at least 97% filled, and a full shell barely responds to a shift of its levels, so that a U from it would mean nothing."], "in_general": "U, the repulsion within a d shell, and V, that with the ligands' p shells, come from their occupations' response to shifted levels, self-consistently in PBEsol, on the ground state's structure and magnetic order. A U belongs to its functional and orbitals, here the 2+ ions'. Gaps missed measured ones by 0.7 eV on average. A 3d oxide's valence top can be falsely O p, as in LiCoO₂. The DFT code calculates the states, their responses and each U and V. Our own scripts take means, gaps and orbitals' shares from its outputs, and the middle of any V that it gives only as a range."}, "structure": {"origin_choice": 2, "cell": {"a": 3.98, "c": 8.536}, "sites": [["La", "2c", 0.25, 0.25, 0.3515], ["Cu", "2a", 0.75, 0.25, 0], ["O", "2b", 0.75, 0.25, 0.5], ["S", "2c", 0.25, 0.25, 0.8419]], "relaxed_in": "r²SCAN", "starting_structure": "a measured one from the Crystallography Open Database"}, "values": {"mean_U_by_linear_response_in_eV": null, "mean_V_to_the_ligands_by_linear_response_in_eV": null, "band_gap_by_PBEsol+U+V_in_eV": null, "largest_moment_of_an_atom_by_PBEsol+U+V_in_μB": null, "d_share_of_the_valence-band_top_by_PBEsol+U+V_in_%": null}, "notes_on_the_results": {"notes": ["Linear response in the DFT code, in PBEsol, gives this crystal no U. Cu has a full d shell, with every orbital at least 97% filled, and a full shell barely responds to a shift of its levels, so that a U from it would mean nothing."]}, "run_times": {"this_calculation": ["PBEsol+U+V ground state (8 atoms, 16 k-points): 4 s on 4 vCPUs (Intel Xeon)."]}}